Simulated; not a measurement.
{"material": "amorphous Ta₆₅Ga₃₅ oxide", "family": "optical oxide films and glasses", "design": {"base": "Ta", "second": "Ga", "second_percent": 35, "third": null, "third_percent": 0, "fourth": null, "fourth_percent": 0}, "nominal_atomic_percent": {"Ga": 11.11, "O": 68.25, "Ta": 20.63}, "method": "The learned potential PET-MAD-S 1.6 cooled 6 melts of about 101 atoms (starting temperature 3900 to 4500 K) at 85 to 98 K/ps, with its pressure corrected to DFT's, to 45% of their starting temperature, and then to 300 K in a few ps. r²SCAN+rVV10 then relaxed each glass's atoms and volume at 0 K. Springs kept the hot anions from pairing. So fast a quench leaves more disorder than a real glass has, and the composition may really crystallise or unmix. VASP then calculated the cells in r²SCAN+rVV10 at one k-point, without spin. A cell counts as relaxed if no force is over 0.15 eV/Å. A learned potential proposes how the ions follow a strain or a field, and directions in which it slides are pinned. That can leave one cell's modulus a fifth too high. The moduli are Voigt's averages, an upper bound. Neighbours are counted within 1.32 times the cation's usual distance to its three nearest anions, and their means are over the cations. The mean bond length averages each kind of bond's median. The formation energy is from the elements' crystals and molecules, whose runs had their own cutoff and k-meshes, with no correction. The electrons' responses are plain r²SCAN's. The spectrum is of independent electrons on a finer mesh, with the empty bands raised by HSE06's shift. Tauc's line is fitted where α is 30,000 to 200,000 per cm, and no gap is given where it ends well below the cells' lowest transitions. The index is at 633 nm, from ε∞ in a finite field, with that spectrum's dispersion.", "check_against_measurements": {"summary": "Against measurements on dense films and bulk glasses of oxides and oxynitrides, this method's mean error, and its root-mean-square error in a change, were: density 1% low and 5% (45 cases); Young's modulus 18% low and 21% (29 cases); index 1% high and 3% (34 cases); dielectric constant κ 3% low and 37% (76 cases); Tauc gap 13% low and 23% (31 cases, and 1 with no value). Over amorphous materials of all sorts, they were 1% high and 2% for 50 bond lengths, and 1% high and 13% for 53 coordination numbers. No formation energy or thermal conductivity was compared.", "properties": {"density": {"bar": "met", "least_change_taken_as_resolved": "12%"}, "Young's modulus": {"bar": "missed, with an error in a change of 21% (23% among films), against a bar of 11% and 64% for predicting no change", "least_change_taken_as_resolved": "26%"}, "refractive index": {"bar": "missed, with an error in a change of 4.1% among films, against a bar of 3.5% and 19% for predicting no change", "least_change_taken_as_resolved": "7%"}, "dielectric constant κ": {"bar": "missed, with an error in a change of 37% (45% among films), against a bar of 15% and 90% for predicting no change", "least_change_taken_as_resolved": "57%"}, "Tauc gap": {"bar": "missed, with an error in a change of 23%, against a bar of 9% and 39% for predicting no change", "least_change_taken_as_resolved": "26%"}, "mean bond length": {"bar": "missed, with an error in a change of 2.7% among films, against a bar of 2% and 22% for predicting no change", "least_change_taken_as_resolved": "4%"}, "mean coordination number": {"bar": "missed, with an error in a change of 13% (15% among films), against a bar of 10% and 69% for predicting no change", "least_change_taken_as_resolved": "17%"}}}, "density_g_per_cm3": {"mean": 6.554, "standard_error": 0.077, "cells": 6}, "youngs_modulus_gpa": {"mean": 81.334, "standard_error": 2.257, "cells": 6}, "refractive_index": {"mean": 1.962, "standard_error": 0.014, "cells": 4}, "static_dielectric_constant": {"mean": 13.483, "standard_error": 0.877, "cells": 4}, "tauc_gap_ev": {"mean": 4.847, "standard_error": 0.054, "cells": 4}, "mean_coordination": {"mean": 5.146, "standard_error": 0.04, "cells": 6}, "mean_bond_length_angstrom": {"mean": 1.929, "standard_error": 0.004, "cells": 6}, "formation_energy_ev_per_atom": {"mean": -2.722, "standard_error": 0.006, "cells": 6}, "reuss_lower_bound_on_youngs_modulus_gpa": 72.463, "neighbours": {"Ga": {"O": {"number": 4.403, "median_distance_angstrom": 1.865}}, "O": {"Ga": {"number": 0.714, "median_distance_angstrom": 1.865}, "Ta": {"number": 1.678, "median_distance_angstrom": 1.956}}, "Ta": {"O": {"number": 5.544, "median_distance_angstrom": 1.956}}}, "spectrum": {"note": "Near and below the gap it includes the defect states that so fast a quench leaves.", "photon_energy_ev": [3.8, 4.3, 4.8, 5.3, 5.8, 6.3, 6.8, 7.3, 7.8], "epsilon_2": [0.0, 0.002, 0.037, 0.444, 1.77, 3.299, 4.379, 4.763, 4.466]}, "notes_on_the_results": {"remarks": ["HSE06's highest filled and lowest empty levels at Γ, which may be a defect's, lie 4.26, 4.72, 4.77, 5.01 eV apart in the cells. It puts the six levels on each side of the gap 1.10 eV further apart, on average, than r²SCAN does.", "Tauc's line is fitted to the cells' mean r²SCAN spectrum of independent electrons, raised by that much, where α is 30,000 to 200,000 cm⁻¹. α first reaches 10,000 cm⁻¹ at 5.00 eV and 100,000 cm⁻¹ at 5.55 eV.", "The cells' own indices are 1.945, 1.962, 2.000, 1.939, and those cells' mean density is 6.505 g/cm³."]}, "run_times": ["melt and quench on the learned potential PET-MAD-S 1.6 (with VASP's single points, to correct its pressure), 6 runs (100 to 101 atoms): 7,829 to 10,458 s each on 4 vCPUs (AMD EPYC).", "r²SCAN+rVV10 relaxation in VASP, 6 runs (100 to 101 atoms): 872 to 2,068 s each on 16 vCPUs (AMD EPYC, Intel Xeon).", "r²SCAN response to a field in VASP, 4 runs (100 to 101 atoms): 1,751 to 4,038 s each on 16 vCPUs (AMD EPYC).", "r²SCAN+rVV10 force constants in VASP, 4 runs (100 to 101 atoms): 1,141 to 1,394 s each on 16 vCPUs (AMD EPYC, Intel Xeon).", "r²SCAN+rVV10 elastic constants in VASP, 6 runs (100 to 101 atoms): 1,912 to 2,675 s each on 16 vCPUs (AMD EPYC, Intel Xeon).", "HSE06 levels in VASP, 4 runs (100 to 101 atoms): 258 to 466 s each on 16 vCPUs (AMD EPYC, Intel Xeon).", "r²SCAN optical spectrum in VASP, 4 runs (100 to 101 atoms): 612 to 1,150 s each on 16 vCPUs (AMD EPYC, Intel Xeon).", "r²SCAN response to a field in VASP (again, by damped steps, as the Born charges had missed their sum rule) (101 atoms): 5,116 s on 16 vCPUs (AMD EPYC)."]}